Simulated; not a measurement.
{"formula": "Cs3Y3PuO8", "space_group": "R-3m", "property": "orbital make-up of the electronic states", "method": {"name": "r²SCAN+U (U = 1 eV on Pu), with Löwdin's projections of the states", "program": "dft", "known_error": "We haven't tested it with a U on an f shell, and without a U another choice of orbitals often changes a share by 10 to 60% of itself, and typically moves a centre by 0.1 eV, or by 0.3 for an early metal's d and 0.7 for a metal's p."}, "notes": ["The DFT code projects the states on free atoms' orbitals, made orthogonal by Löwdin's method, and our own script averages over energy, so counts and shares are approximate.", "A shell's centre is the mean energy of the middle 80% of its filled states, over all its element's atoms, and its marks are the means around their 10% and 90% points. Its count includes its share of the bonds, so a formally empty shell has one too.", "What a shell has below the lowest energy that is counted, as in the 2s bands of N, O and F, is left out, so its count can be short.", "Energies are from the valence-band top, and states are counted down to −12 eV, or −17 for Cs 5p. A shell may have gaps between its marks, so its centre is a mean and needn't be a level. Weight in a distant band can pull a mark far out, and the centre too.", "The U lowers the filled states of the shell that it acts on and raises the empty ones, so these figures depend on its size.", "In reality the 5f states of Pu are much changed by spin–orbit coupling and by correlation, which are left out, so their figures are only a rough guide.", "The shares of the highest filled and the lowest empty state are means over any states that are degenerate with them. Those within 0.3 eV can differ, since a flatter band nearby can outweigh that state.", "The rest of the states lies in shells that aren't named, such as most elements' outer s, or in no orbital, as between the atoms. Most metals' empty p shells aren't projected on, so their neighbours' counts and shares take in part of that weight.", "The empty d shell of Cs isn't projected on, so the other atoms' shares take in part of that weight.", "The d shells of Y and Pu are wide enough to take in part of the neighbours' states, so their weight in the filled states can be too high.", "These states are calculated without spin–orbit coupling, which would split Cs 5p.", "The remaining notes are on the crystal's structure and ground state.", "With spin–orbit coupling a gap in r²SCAN+U is usually too narrow, so it needn't be nearer the real one than the gap without.", "r²SCAN+U can choose the wrong magnetic order, or give one to a crystal that really has none."], "caution": "The crystal's structure or ground state is in some doubt; see the notes after the results.", "values": {"filled_shells": {"Cs 5p": {"electrons_per_atom": 5.9, "centre_eV": -8.76, "lower_mark_eV": -9.9, "upper_mark_eV": -7.8}, "Y 4d": {"electrons_per_atom": 1.2, "centre_eV": -2.77, "lower_mark_eV": -3.7, "upper_mark_eV": -1.8}, "Pu 6d": {"electrons_per_atom": 1.5, "centre_eV": -3.23, "lower_mark_eV": -5.3, "upper_mark_eV": -2.3}, "Pu 5f": {"electrons_per_atom": 4.8, "centre_eV": -1.2, "lower_mark_eV": -3.0, "upper_mark_eV": -0.2}, "O 2p": {"electrons_per_atom": 5.0, "centre_eV": -2.34, "lower_mark_eV": -3.4, "upper_mark_eV": -1.4}}, "shares_within_0.3_eV_of_the_valence_band_top_percent": {"Pu 5f": 56, "O 2p": 38, "Y 4d": 2, "the rest": 4}, "shares_within_0.3_eV_of_the_conduction_band_bottom_percent": {"Pu 5f": 84, "O 2p": 8, "Y 4d": 3, "the rest": 5}, "shares_of_the_highest_filled_state_percent": {"Pu 5f": 52, "O 2p": 45, "the rest": 3}, "shares_of_the_lowest_empty_state_percent": {"Pu 5f": 87, "Y 4d": 5, "O 2p": 5, "the rest": 3}, "other_spins_edge_below_the_valence_band_top_eV": 1.13, "other_spins_edge_above_the_conduction_band_bottom_eV": 0.25, "top_and_bottom_have_opposite_spins": false}, "structure": {"cell": {"a": 7.027, "c": 20.803}, "sites": [["Cs", "9d", 0.5, 0, 0.5], ["Y", "9e", 0.5, 0, 0], ["Pu", "3a", 0, 0, 0], ["O", "6c", 0, 0, 0.28], ["O", "18h", 0.163, 0.837, 0.0517]], "relaxed_in": "r²SCAN+U (U = 1 eV on Pu)", "starting_structure": "a calculated one from the Alexandria database"}, "ground_state": {"method": "r²SCAN+U", "program": "dft", "energy_above_hull_meV_per_atom": 17, "magnetic_order": "ferromagnetic", "kind_of_order_is_decided_in_this_method": false}, "notes_on_the_results": {"notes": ["The highest energy at which Cs 5p holds most of the states is −7.61 eV, and the next band begins 3.50 eV above that.", "The remaining notes are on the crystal's structure and ground state.", "The ground state's moments on plutonium are the spins alone, without the orbital moments that spin–orbit coupling brings. The real moments on plutonium, and their order, may be quite different, or they may vanish.", "The magnetic order is undecided, since the lowest states are too close to rank with confidence. The spins lie 7.0 Å or more apart and hardly couple, so they would be paramagnetic at all but the lowest temperatures.", "The electrons with a U may settle in several states, and this is the lowest that a search found in this cell."]}, "run_times": {"this_property": ["r²SCAN+U single point with density of states (15 atoms, 5×5×5 k-mesh, 10×10×10 k-mesh for the density of states, spin-polarised): 68 s on 16 vCPUs (Intel Xeon)."]}}